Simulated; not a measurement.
{"formula": "Cs2CdBr2Cl2", "space_group": "I4/mmm", "property": "band gap", "method": {"name": "HSE06, without phonons or spin–orbit coupling, but for the values that name the coupling", "program": "dft"}, "notes": ["Coordinates of k are in the reciprocal axes of the conventional cell."], "values": {"band_gap_eV": 4.06, "gap_type": "indirect", "valence_top_at": "zone-boundary point k = (0.5, 0.5, 0)", "conduction_bottom_at": "Γ", "least_direct_gap_eV": 4.3, "least_direct_gap_at": "Γ", "band_gap_with_spin_orbit_eV": 3.97}, "structure": {"cell": {"a": 5.288, "c": 17.422}, "sites": [["Cs", "4e", 0, 0, 0.3632], ["Cd", "2a", 0, 0, 0], ["Br", "4e", 0, 0, 0.1569], ["Cl", "4c", 0, 0.5, 0]], "relaxed_in": "r²SCAN+rVV10", "starting_structure": "a calculated one, made by putting other elements into a structure from the Materials Project or the Crystallography Open Database and relaxing it with the learned potential PET-OMat"}, "ground_state": {"method": "r²SCAN+rVV10", "program": "dft", "energy_above_hull_meV_per_atom": 0, "band_gap_eV": 3.42, "magnetic_order": "none"}, "notes_on_the_results": {"notes": ["The gap with spin–orbit coupling is HSE06's, less the 0.09 eV that the coupling takes from the gap in r²SCAN on this structure."], "on_the_method": {"known_error": "In our tests on ten ionic halides to which it gave 4 to 6 eV, HSE06 was 1.1 to 2.6 eV narrower than the measured band gap."}}, "run_times": {"this_property": ["HSE06 single point with band energies (7 atoms, 32 k-points, bands at 3 k-points): 9 s on 16 vCPUs (AMD EPYC).", "r²SCAN single point, 2 runs (7 atoms): 6 s (36 k-points) and 8 s (147 k-points) on 4 vCPUs (AMD EPYC).", "r²SCAN single point with band energies, 2 runs (7 atoms, 36 k-points): 8 s (bands at 27 k-points) and 11 s (bands at 50 k-points) on 4 vCPUs (AMD EPYC).", "r²SCAN+SOC single point with band energies (7 atoms, 36 k-points, with a search for the band edges over many further k-points): 5 s on 16 vCPUs (AMD EPYC).", "Together these used 5.9 vCPU-minutes.", "Of these, the runs added for a study of the band edges with spin–orbit coupling (methods run: r²SCAN, r²SCAN+SOC) used 3.5 vCPU-minutes.", "A calculation may also rest on runs that weren't added for it."]}}